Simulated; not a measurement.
{"formula": "LaIrIn2", "space_group": "Cmcm", "property": "dilute substitutional solute", "of": {"solute": "Mn"}, "method": {"name": "r²SCAN supercell, relaxed in a fixed cell and corrected for its strain", "program": "dft", "known_error": "In pure non-magnetic metals, plain r²SCAN missed 22 measured heats of solution by 0.13 eV on average and up to 0.5, 32 changes of volume by 0.6 Å³ and up to 3.8, with transition metals' the worst, and 18 bindings with a vacancy by 0.07 eV and up to 0.2, and all three heats at saturation were 0.3 to 0.7 eV too high; no compound was checked."}, "notes": ["One atom of Mn took the place of one of In or La or Ir in a supercell of 48 atoms that repeats every 10.3 Å, and the atoms were relaxed in the fixed cell. Each of three unlike sites was calculated.", "The values leave out spin–orbit coupling."], "structure": {"cell": {"a": 4.465, "b": 10.285, "c": 8.14}, "sites": [["La", "4c", 0, 0.0648, 0.25], ["Ir", "4c", 0, 0.7865, 0.25], ["In", "8f", 0, 0.3504, 0.051]], "relaxed_in": "r²SCAN", "starting_structure": "a calculated one from the Materials Project"}, "values": {"replaces": "In", "heat_of_solution_from_its_element_eV": -0.05, "chemical_potential_of_the_replaced_atom_for_that_heat_from_its_element_eV": -0.48, "heat_of_solution_at_saturation_eV": 0.2, "change_of_volume_Å3_per_solute_atom": -4.6, "solute_moment_μB": 4.1}, "ground_state": {"method": "r²SCAN", "program": "dft", "energy_above_hull_meV_per_atom": 0, "magnetic_order": "none"}, "notes_on_the_results": {"notes": ["Its heat of solution on In is −0.05 eV, counted from antiferromagnetic δ-Mn (space group Im-3m, lower in r²SCAN than its usual form), so dissolving it gives off heat. That is for the growth of the host that favours the solute most, with a chemical potential, counted from the element at 0 K, of −0.48 eV for In, in equilibrium with solid LaIrIn from Alexandria. The heat would be 0.80 eV on La and 0.86 eV on Ir, in the growth that favours each. So those differences needn't be site preferences. The Mn prefers the site of In to that of La by 1.01 eV where the host is grown poorest in In, the site of In to that of La by 0.69 eV where it is poorest in La, and the site of In to that of Ir by 0.77 eV where it is poorest in Ir. At saturation the heat on In is 0.20 eV, with chemical potentials, counted from the elements at 0 K, of −0.25 eV for Mn and −0.48 eV for In, in equilibrium with solid LaIrIn from Alexandria, solid La₃IrIn₅ (structure by analogy) and solid Mn₂Ir from Alexandria. That heat depends on how stable solid LaIrIn, solid La₃IrIn₅ and solid Mn₂Ir really are, for which only a predicted structure was used. The higher the heat at saturation, the less dissolves.", "With the Mn on In, relaxing moves the nearest atoms: 3 Ir by 0.04 Å inwards on average; 4 In by 0.04 Å inwards on average; 1 La by 0.04 Å outwards. The Mn ends 0.19 Å off the site, and as nearest neighbours has 3 Ir at 2.74 Å, 4 In at 3.03 to 3.31 Å and 1 La at 3.20 Å. By the cell's stress and the host's bulk modulus, each atom of Mn would shrink the crystal by 4.6 Å³, or 20% of a mean atom's volume. The Mn has a moment of 4.14 μB. A real solute's may fluctuate or be screened, which this calculation can't show, and its size and heat depend on it. The cell has a net moment of 4.23 μB, along the solute's.", "On La the Mn would change the volume by −12.1 Å³, has a moment of 4.42 μB, and has 3 Ir at 2.73 to 3.12 Å and 6 In at 3.21 to 3.41 Å. On Ir it would change the volume by +3.8 Å³, has a moment of 3.73 μB, and has 6 In at 2.82 to 2.85 Å and 3 La at 3.02 to 3.25 Å.", "No site between the atoms was calculated. Each cell was relaxed again after the Mn had been pushed 0.3 Å off its place, so that no symmetry could hold it. That gained no more than 0.02 eV. A lower form may still have been missed. Zero-point motion and the entropy of vibrations are left out."]}, "run_times": {"this_property": ["Choice of a supercell: 4 s on 16 vCPUs (AMD EPYC).", "r²SCAN single point, 9 runs: from 38 s (8 atoms, 864 k-points) to 6.3 min (48 atoms, 144 k-points, spin-polarised) on 16 vCPUs (AMD EPYC), summing to 22 min.", "r²SCAN relaxation in a fixed cell, 12 runs (48 atoms, 16 k-points): from 29 s (4 steps) to 3.0 min (spin-polarised, 7 steps) on 16 vCPUs (AMD EPYC), summing to 19 min.", "Together these used 11 vCPU-hours.", "Its runs, timed or not, include those on the perfect crystal, but not any shared ones behind its elements' energies and its competing phases."]}}